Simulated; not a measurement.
{"material": "amorphous Zn₃₅In₃₃Ga₃₂ oxide", "nominal_atomic_percent": {"Ga": 13.76, "In": 14.19, "O": 56.99, "Zn": 15.05}, "how_its_cells_were_made": "The learned potential PET-MAD-S 1.6 cooled 6 melts of about 100 atoms (starting temperature 2900 to 3600 K) at 64 to 220 K/ps, with its pressure corrected to DFT's, to 45% of their starting temperature, and then to 300 K in a few ps. VASP, in r²SCAN+rVV10 without spin, then relaxed each glass's atoms and volume at 0 K. Springs kept the hot anions from pairing. So fast a quench leaves more disorder than a real glass has, and the composition may really crystallise or unmix.", "cells": 6, "density": {"method": "The volume that VASP's r²SCAN+rVV10 gave after the learned potential's quench.", "known_error": "It was 4% from the measured density (root mean square) in 45 oxide glasses and dense films.", "g_per_cm3": 5.89}, "thermal_conductivity": {"method": "Calculated by the harmonic theory of Allen and Feldman, in r²SCAN+rVV10 without spin, by our plane-wave PAW DFT code. That relaxed each cell's atoms again at its volume, to 0.003 eV/Å, and found its force constants by perturbation theory, at 500 eV and Γ. They were interpolated to 4×4×4 wavevectors, with the long-ranged forces of the Born charges. A mode's diffusivity sums its couplings to the others by the heat flux, and we gave that sum's delta function a Gaussian's standard deviation of 0.97 to 1 meV, which is four spacings of the lower half of the modes. The modes have Bose–Einstein statistics, and the structure is frozen at every temperature. Anharmonicity, the long free paths of sound waves, any electrons' heat and a film's interfaces are left out.", "known_error": "It usually reads low, and it failed its check on films. For about 55 bulk oxide glasses at room temperature, it gave a median 0.8 of the measured value, and 0.65 to 1.1 for eight in ten. About a quarter of those were measured as diffusivities, which we multiplied by our own heat capacities. For 19 oxide and nitride films the median was 0.8 too, but that range was 0.5 to 1.6, and it predicted the changes between one laboratory's films no better than assuming none. In–Zn and In–Ga–Zn oxides read 0.45 to 0.75, and no oxide of Hf or Zr could be checked. Other temperatures are nearly unchecked, and the cold values can be much lower still, as Si₃N₄'s was at 100 K.", "numerical_tests": "In tests on three to fourteen oxide cells each, other k-points, a higher cutoff or HSE06 moved the value at 300 K by under 2%. Twice the atoms moved Al₂O₃'s by 2%, and SiO₂'s by −1 ± 8%. VASP's force constants, with our own sum, agreed within 3% in two cells.", "cautions": ["Some of these results are doubtful; see the notes after them."], "at_300_k_w_per_m_k": 0.762, "its_standard_error_over_the_cells": 0.02, "by_cell_at_300_k_w_per_m_k": {"1": 0.797, "2": 0.721, "3": 0.796, "4": 0.815, "5": 0.764, "6": 0.677}, "thermal_diffusivity_at_300_k_mm2_per_s": 0.297, "by_temperature_w_per_m_k": {"100 K": 0.45, "150 K": 0.578, "200 K": 0.664, "250 K": 0.722, "300 K": 0.762, "400 K": 0.81, "500 K": 0.836, "600 K": 0.852}, "notes_on_the_results": {"cautions": ["In cell 5, the Bragg reflections are near or over our limit for a glass, so there may be some crystalline order."]}}, "minimum_thermal_conductivity": {"method": "Cahill and Pohl's formula, for comparison, with the speeds of sound from Voigt's averages of VASP's r²SCAN+rVV10 elastic constants. For those a learned potential proposed how the ions follow a strain.", "known_error": "For about 75 oxides and nitrides, the value at 300 K was a median 1.0 times the measured one, and 0.7 to 1.6 for eight in ten. Such cells' Young's moduli average about a fifth under the measured ones, so the speeds are probably a tenth low.", "longitudinal_and_transverse_speeds_km_per_s": [4.94, 2.57], "at_300_k_w_per_m_k": 0.93, "at_high_temperature_w_per_m_k": 1.0}, "thermodynamics": {"method": "Our harmonic sums over the same r²SCAN+rVV10 modes of our DFT code, at constant volume.", "known_error": "They weren't checked against measurements. They leave out anharmonicity, expansion, the glass transition and the configurational entropy.", "heat_capacity_j_per_g_k": {"100 K": 0.199, "150 K": 0.285, "200 K": 0.351, "250 K": 0.399, "300 K": 0.435, "400 K": 0.479, "500 K": 0.503, "600 K": 0.518}, "vibrational_entropy_at_300_k_j_per_k_and_mole_of_atoms": 22.0, "zero_point_energy_mev_per_atom": 62.8}, "vibrations": {"method": "Our sums over the same harmonic r²SCAN+rVV10 modes and Allen–Feldman diffusivities of our DFT code, with the cells pooled. A participation ratio is 1 where all atoms share a mode's energy equally.", "known_error": "They weren't checked against measurements. In four cells of various glasses, VASP's wavenumbers agreed within about 5 cm⁻¹ (root mean square). So small a cell describes the lowest band poorly, and overstates a localised mode's participation ratio.", "columns": ["per cent of the modes", "their mean diffusivity in mm²/s", "per cent of the conductivity at 300 K", "their mean participation ratio at Γ", "per cent of the infrared intensity at Γ, by the Born charges of every cell"], "by_wavenumber_per_cm": {"0 to 50": [1.9, 0.818, 6.7, 0.18, 0.3], "50 to 100": [9.7, 0.458, 18.9, 0.3, 1.4], "100 to 150": [12.5, 0.4, 20.9, 0.34, 2.3], "150 to 200": [10.0, 0.353, 14.3, 0.38, 3.4], "200 to 250": [8.8, 0.278, 9.6, 0.39, 4.8], "250 to 300": [7.4, 0.199, 5.5, 0.35, 7.2], "300 to 350": [5.9, 0.187, 3.9, 0.28, 8.6], "350 to 400": [5.7, 0.188, 3.6, 0.23, 11.5], "400 to 450": [5.8, 0.212, 3.8, 0.22, 15.5], "450 to 500": [6.1, 0.213, 3.7, 0.24, 14.3], "500 to 550": [6.1, 0.212, 3.4, 0.24, 9.9], "550 to 600": [5.9, 0.187, 2.6, 0.21, 7.1], "600 to 650": [5.3, 0.164, 1.9, 0.16, 5.7], "650 to 700": [4.1, 0.119, 1.0, 0.12, 3.7], "700 to 750": [3.3, 0.061, 0.3, 0.07, 2.6], "750 to 800": [1.0, 0.036, 0.1, 0.03, 1.1], "800 to 850": [0.4, 0.019, 0.0, 0.02, 0.6]}}, "dielectric_response": {"method": "Perturbation theory in r²SCAN+rVV10 by our DFT code, on a shifted 2×2×2 mesh, with the ions' part from the harmonic modes at Γ. One soft mode can dominate that part in a cell, so these are medians over every cell.", "known_error": "These weren't themselves checked against measurements. In 356 oxide cells both constants were a median 2% above those of a method in VASP, whose static constant erred by about 25% against measured oxides. That one was 1.6 to 1.8 times too high for five of nine films with much La or Zr, and only 0.4 to 0.6 of the four highest measured constants, those of Nb₂O₅, SrTa₂O₆, LaLuO₃ and a bismuth borate.", "electronic_dielectric_constant": 4.11, "static_dielectric_constant": 14.1, "mean_born_charges_e": {"Ga": 2.9, "In": 3.21, "O": -2.06, "Zn": 2.12}}, "notes_on_the_results": {"remarks": ["1 of the 6 melts showed Bragg peaks at first, and ended amorphous only when cooled again, faster."]}, "run_times": ["r²SCAN+rVV10 relaxation, perturbation theory with a field and Allen–Feldman sums in our DFT code, 6 runs (100 atoms): 638 to 689 s each on 16 vCPUs (AMD EPYC)."]}